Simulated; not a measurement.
{"formula": "Hf3C2", "space_group": "R-3m", "property": "optical response and colour of a metal", "method": {"name": "r²SCAN", "program": "dft", "known_error": "In our tests on 21 metals, its reflectance near 633 nm missed the measured one by 4 percentage points in the median, but by 19 to 28 in copper, TiN and AuAl₂, and in an earlier test by 38 in VN."}, "notes": ["The spectrum is that of independent particles, without local fields or spin–orbit coupling. The free electrons' damping isn't calculated, but taken as 0.1 eV. The transitions between bands are smeared by 0.1 eV, and their lifetimes, which would smooth peaks and dips, are left out.", "A reflectance is a flat surface's at normal incidence, and the colour is that of its mirror reflection in daylight. They and ε are means over polarisations. The film is free-standing and has that mean ε, and the sunlight is AM1.5G. The sphere is far smaller than the wavelength, and a value for a range is a mean over photon energy. The dip is the lowest clear local minimum from 390 to 750 nm, and its place is only rough.", "The lowest plasmon is taken as the first energy at which ε₁ rises through zero with an ε₂ under 2, or under 5 if that zero is sharp. The strongest peak of energy loss can lie far higher. Over 8 eV ε₁ often grazes zero, so the plasmon can be many eV wide, and another zero could have counted. Its energy hasn't been tested against measurement."], "structure": {"cell": {"a": 3.287, "c": 23.88}, "sites": [["Hf", "3a", 0, 0, 0], ["Hf", "6c", 0, 0, 0.2256], ["C", "6c", 0, 0, 0.3911]], "relaxed_in": "r²SCAN", "starting_structure": "a calculated one from the Alexandria database"}, "values": {"unscreened_plasma_energy_of_free_electrons_eV": 3.62, "least_unscreened_plasma_energy_over_polarisations_eV": 3.1, "polarisation_of_plasmon_and_onset": "across c", "lowest_plasmon_eV": 20.57, "interband_onset_eV": null, "reflectance_percent": {"450 nm": 43, "550 nm": 42, "633 nm": 42, "650 nm": 42}, "permittivity_at_633_nm": {"ε1": 7.8, "ε2": 14}, "dip_in_reflectance": {"wavelength_nm": 740, "reflectance_percent": 40}, "interband_ε2": {"0.5 eV": 20, "0.75 eV": 31, "1 eV": 28, "1.25 eV": 15, "1.5 eV": 12, "2 eV": 15, "3 eV": 13, "5 eV": 7.7}, "colour_CIELAB": {"L*": 71, "a*": 0, "b*": -1, "C*": 1}, "sunlight_absorbed_by_an_opaque_piece_percent": 52, "daylight_through_a_10_nm_film_percent": 31, "width_of_hyperbolic_range_eV": 0.0, "absorption_of_a_small_sphere_in_water_um2_per_um3": {"400 to 700 nm": 14, "700 to 1350 nm": 7.9}, "mean_interband_ε2_from_800_to_2500_nm": 22}, "ground_state": {"method": "r²SCAN", "program": "dft", "energy_above_hull_meV_per_atom": 32, "magnetic_order": "none"}, "notes_on_the_results": {"notes": ["The free electrons' plasma energy is 3.62 eV (3.9 across c and 3.1 along c). The plasmon is given for light polarised across c, where the crystal conducts best. That polarisation's ε₁ first rises through zero at 0.64 eV, but with an ε₂ of 30 that is too damped to count as a plasmon. The lowest zero that is sharp, or has little loss, is the plasmon at 20.57 eV.", "Up to 8 eV, the mean ε₂ of the transitions between bands has local peaks of 36 at 0.8 eV and 15 at 2.0 eV. For light polarised across c, the ε₂ of the transitions between bands is already over 1 at 0.3 eV, the lowest energy that is looked at, so no onset is given. A clear window, in which it stays under 1 just above the plasmon, is looked for only where the plasmon lies under 5 eV.", "At 633 nm, by axis, ε is 5.0 + 11i across c and 13 + 20i along c. Depending on the polarisation, it reflects 39% across c and 49% along c, a contrast of 10 points.", "Between 0.5 and 5 eV, a small sphere of it in water absorbs with its most prominent peak at 3.86 eV, where its cross-section for each volume is 40 μm² per μm³ and ε is −0.80 + 6.6i for the polarisation that absorbs most. The sphere's plasmon needs ε₁ near −3.5 and a small ε₂.", "From 3.16 eV to 3.96 eV, ε₁ is negative for one polarisation and positive for another, and that is the widest of several such stretches. But to count as hyperbolic it has to be larger in size than ε₂ in both, and no such range is 0.05 eV wide. Within that stretch it comes nearest at 3.68 eV, where ε is 2.2 + 9.2i across c and −1.6 + 8.5i along c.", "The remaining notes are on the crystal's structure and ground state.", "The crystal lies 32 meV per atom above another structure of this formula, one from Alexandria in space group Fddd."]}, "run_times": {"this_property": ["r²SCAN single point with independent-particle optics (5 atoms, 1,024 k-points, 39 empty bands): 20 min on 4 vCPUs (AMD EPYC)."]}}